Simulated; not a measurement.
{"material": "amorphous Ta₂O₅ on GaN", "family": "amorphous insulators on GaN and silicon carbide", "design": {"channel": "GaN", "host": "Ta", "guest": null, "share": 0.2, "nitrogen": 0}, "what": "band alignment of amorphous Ta₂O₅ on GaN(0001)", "method": "The line-up is the mean of 10 stacks in r²SCAN, and the insulator's edges are the median of 6 vibrating cells in dielectric-dependent PBE0. All were quenched with the learned potential PET-MAD. The channel's edges are HSE06's, with spin–orbit coupling. The code is our DFT code, but for the channel's lattice and spin–orbit shift and the permittivity, which are VASP's. The interfaces are abrupt, with no interlayer. A stack has a gap if r²SCAN gives it over 0.3 eV at its one k-point. The others are averaged in, and the barriers are unsound if they are the majority. The optical permittivity is from r²SCAN in VASP.", "check_against_measurements": {"summary": "Barriers for holes were compared with 18 photoemission values from three groups, mostly of simple oxides on GaN. A change of insulator within one group's values was 0.63 eV off, against 1.03 eV for predicting no change, but among the metal oxides alone it was hardly better than predicting no change. Barriers for electrons failed the same check (1.6 eV off, no better than no change), and oxynitrides, the interface's own dipole and the other properties are unchecked.", "properties": {"barrier for holes": {"bar": "missed, with an error in a change of 0.63 eV, where 0.5 was allowed and predicting no change gives 1.03", "least_change_taken_as_resolved": "0.65 eV"}}, "failed": {"barrier for electrons": "an error in a change of 1.63 eV, against a bar of 0.50 and 1.60 for predicting no change"}}, "caveats": ["The hybrid's gaps of these glasses can miss those of real films by about 2 eV either way. Silica's is 9.9 eV against a measured 8.9 (Afanas'ev and Stesmans, 2000), and MgO's barriers on GaN are 2.3 eV for holes and 0.1 for electrons, against a measured 1.2 and 2.8 (Supardan and colleagues, 2019)."], "caution": "Some of these results are doubtful; see the notes after them.", "against_photoemission": "In this design's mean, the insulator's conduction edge over the channel's valence edge is 0.82 eV above one group's measured value, and the barrier for holes is 0.46 eV above one group's measured value.", "percent_of_stacks_with_a_gap": 100.0, "channel_gap_ev": 3.154, "values": {"electron_barrier_ev": 1.355, "hole_barrier_ev": 1.17, "insulator_gap_ev": 5.679, "density_g_cm3": 6.855, "optical_permittivity": 3.909}, "standard_errors_of_sampling": {"electron_barrier_ev": 0.096, "hole_barrier_ev": 0.102, "insulator_gap_ev": 0.109, "density_g_cm3": 0.17, "optical_permittivity": 0.118}, "definitions": "The barrier for holes is the channel's valence edge less the insulator's, and that for electrons is the insulator's conduction edge less the channel's. By our own rule, the glass's valence edge passes over one filled level for every 20 anions, which in oxides usually puts it 0.2 to 0.7 eV under the highest, and with nitrogen can put it further. Its conduction edge passes over up to as many empty levels that are spread over fewer than ten atoms.", "notes_on_the_results": {"known_limit": "Against 12 measured cases on GaN and SiC, ten of this method's conduction edges were within about 0.8 eV, as often high as low. MgO's was about 3 eV too low, and that of an oxide of Al and Ti 1.5 eV too high. So a change in the barrier for electrons between insulators was no better than predicting none. "}, "run_times": ["r²SCAN and HSE06 on the channel's crystal in our DFT code (4 atoms): 11 s on 16 vCPUs (Intel Xeon).", "melt, quench and vibrations of the glass with PET-MAD, 6 runs (98 atoms): 900 to 1,981 s each on 4 vCPUs (AMD EPYC, Intel Xeon).", "r²SCAN relaxation of the glass in our DFT code, 6 runs (98 atoms): 135 to 507 s each on 16 vCPUs (AMD EPYC, Intel Xeon).", "levels of the glass in our DFT code, once with HSE06 and twice with dielectric-dependent PBE0, 6 runs (98 atoms): 205 to 414 s each on 16 vCPUs (AMD EPYC).", "melt and quench of the insulator on the channel with PET-MAD, 10 runs (282 atoms): 647 to 1,406 s each on 16 vCPUs (AMD EPYC, Intel Xeon).", "r²SCAN relaxation of the stack in our DFT code, 10 runs (372 atoms): 353 to 814 s each on 16 vCPUs (AMD EPYC, Intel Xeon)."]}